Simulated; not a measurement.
{"molecule": "OsI", "what": "The cross section and rate for the ionisation of osmium monoiodide by electrons, with its polarisability, in the gas", "formula": "IOs", "about": "Each species is calculated as one molecule in vacuum, in its lowest form found. Molecules are chosen to fill series, and some have never been made.", "series": ["The ions of MI, in the gas", "The ions of OsX, in the gas", "The ions of OsIₙ, in the gas"], "method": {"structure": "The lowest form found of the neutral, a quartet, from starts that the learned potential OrbMol-v2 proposed. It was relaxed in ωB97X-D3(BJ), in PySCF.", "cross_section": "The binary-encounter-Bethe (BEB) model of Kim and Rudd (Phys. Rev. A 50, 3954), a formula with no fitted constant, on the binding and kinetic energies of Hartree–Fock orbitals from PySCF 2.15.1. Those are in def2-TZVP. The level with the largest share (89%) of the orbital that ωB97X-D3(BJ)'s ion lacks is moved to ωB97M-V's vertical ionisation energy, as is any that lies above that, and the others keep Hartree–Fock's energies, which are often too deep. The rates depend strongly on those levels, so they're rougher than the peak. It's the total over all the ions that a collision gives, but leaves out excitation followed by autoionisation. Orbitals of like energies are listed together. Atoms beyond Ne have that basis uncontracted, and SBKJC core potentials, after Huo and Kim (Chem. Phys. Lett. 319, 576). Ionisation from those cores is left out.", "on_G₀W₀'s_levels": "The same sum, on ωB97X-D3(BJ)'s orbitals in that basis, with their binding energies from PySCF's G₀W₀ (density-fitted, by analytic continuation), and with no level moved. Each estimates a band of the photoelectron spectrum, without spin–orbit coupling, though beyond about 20 eV a real band often breaks up into satellites. Levels that DFT puts deeper than 40 eV only keep DFT's energies, and are marked so. A level's make-up is Löwdin's, in the free atoms' orbitals. Each spin has levels of its own, which only roughly stand for the ion's multiplets.", "dipole_and_polarisability": "ωB97M-V without its VV10 term, in PySCF, with all electrons in x2c-TZVPPall and diffuse functions. The polarisability is the electronic part alone, from the dipole in small static fields."}, "checks_against_measurements": ["On 1 measured peak cross section of a transition metal's compound, BEB on Hartree–Fock's levels is off by 0.30 Å² (2.0%), but that is too few to judge. BEB on G₀W₀'s levels is off by 9.7%.", "The rates, and the cross sections away from the peak, aren't checked.", "On 23 measured first photoelectron bands of transition metals' compounds (mostly closed shells), G₀W₀ is off by a mean of 0.25 eV (2.6%) and at most 0.7 eV, which passes the limit of 5% that was set beforehand. Their deeper levels aren't checked.", "On 16 measured polarisabilities (of hydrides, halides, three metallocenes and OsO4), ωB97M-V is off by a mean of 0.31 Å³ (3.6%), which passes the limit of 6% that was set beforehand, as do its trends. It had no case like this one, so this counts as unchecked."], "doubts": ["Some of these results are doubtful; see the notes after them."], "vertical_ionisation_energy_eV": {"ωB97M-V": 8.33, "PBE0-D3(BJ)": 8.07, "r²SCAN-D4": 8.22, "B2GP-PLYP-D3(BJ)": 8.13, "CCSD(T)": 8.07}, "Hartree–Fock_orbitals_[binding_eV,kinetic_eV,electrons]": [[8.2, 35.1, 1, "moved to the ionisation energy"], [8.5, 40.2, 1], [8.9, 23.4, 1], [9.1, 21.3, 1], [9.8, 13.0, 1], [9.8, 28.6, 1], [11.1, 29.4, 1], [11.6, 39.6, 1], [11.8, 23.0, 1], [12.1, 54.1, 1], [12.3, 42.2, 2], [12.7, 45.7, 1], [23.5, 11.2, 2], [58.7, 57.1, 2], [59.9, 56.4, 1], [64.1, 55.6, 3], [104.6, 42.8, 1], [108.2, 42.0, 1]], "BEB_cross_section_Å²": {"10 eV": 0.544, "12 eV": 1.78, "15 eV": 4.05, "20 eV": 6.91, "30 eV": 10.0, "50 eV": 11.8, "70 eV": 11.8, "100 eV": 11.0, "200 eV": 8.28, "500 eV": 4.7, "1000 eV": 2.81}, "its_peak": {"eV": 57, "Å²": 11.9}, "BEB_rate_coefficient_for_Maxwellian_electrons_m³_per_s": {"kT = 2 eV": {"value": 8.6e-16, "with_the_methods'_highest_and_lowest_ionisation_energies": [8.6e-16, 8.9e-16]}, "kT = 3 eV": {"value": 5.4e-15, "with_the_methods'_highest_and_lowest_ionisation_energies": [5.4e-15, 5.5e-15]}, "kT = 5 eV": {"value": 2.7e-14, "with_the_methods'_highest_and_lowest_ionisation_energies": [2.7e-14, 2.8e-14]}, "kT = 10 eV": {"value": 1.1e-13, "with_the_methods'_highest_and_lowest_ionisation_energies": [1.1e-13, 1.1e-13]}}, "on_G₀W₀'s_levels": {"G₀W₀_levels_[binding_eV,kinetic_eV,electrons,make-up]": [[7.5, 39.2, 1, "60% Os 5d, 39% I 5p"], [7.7, 33.8, 1, "56% Os 5d, 41% Os 6s"], [8.5, 31.6, 1, "61% I 5p, 38% Os 5d"], [8.8, 29.2, 1, "68% I 5p, 31% Os 5d"], [9.4, 32.4, 1, "46% Os 5d, 45% Os 6s"], [9.8, 14.6, 1, "89% I 5p"], [10.2, 24.8, 1, "60% I 5p, 40% Os 5d"], [10.4, 53.3, 2, "98% Os 5d"], [10.9, 33.9, 1, "62% Os 5d, 38% I 5p"], [11.1, 37.5, 1, "69% Os 5d, 31% I 5p"], [11.3, 21.2, 1, "70% I 5p"], [11.7, 26.4, 1, "59% I 5p, 32% Os 5d"], [20.7, 11.4, 2, "92% I 5s"], [54.7, 57.0, 3, "100% Os 5p", "DFT's"], [57.0, 56.5, 3, "100% Os 5p", "DFT's"], [96.5, 43.4, 2, "100% Os 5s", "DFT's"]], "BEB_cross_section_Å²": {"8 eV": 0.0811, "10 eV": 0.878, "12 eV": 2.48, "15 eV": 5.05, "20 eV": 8.13, "30 eV": 11.5, "50 eV": 13.3, "70 eV": 13.2, "100 eV": 12.2, "200 eV": 9.17, "500 eV": 5.18, "1000 eV": 3.09}, "its_peak": {"eV": 56, "Å²": 13.4}, "BEB_rate_coefficient_for_Maxwellian_electrons_m³_per_s": {"kT = 2 eV": 1.2e-15, "kT = 3 eV": 7.1e-15, "kT = 5 eV": 3.4e-14, "kT = 10 eV": 1.3e-13}, "agreement": "Its first level, at 7.54 eV, is 6% below ωB97M-V's vertical ionisation energy without its spin–orbit shift. Its peak is 13% above that on Hartree–Fock's levels, and its rate at kT = 3 eV is 31% above theirs."}, "in_ωB97M-V": {"dipole_moment_D": 2.95, "mean_polarisability_Å³": "It has no value, since the dipole didn't change linearly with the field."}, "atoms_in_ωB97X-D3(BJ)_Å": "Os 0.000 0.000 0.000; I 0.200 0.804 2.339", "notes_on_the_results": {"doubts": ["The spin–orbit shift, which is only rough for a transition metal's ions, is 0.30 eV for the vertical ionisation energy.", "In r²SCAN-D4, OsI slid away from the electronic state that it started in.", "The lowest state of OsI⁺ at the neutral's structure differs from the neutral's by more than one electron's orbital, so a spectrum's first strong band may be another's."]}, "run_times": ["ωB97X-D3(BJ) relaxations of a neutral species, with its vibrations, and its single points in four functionals and with spin–orbit coupling, and its ions at that structure, its Hartree–Fock orbitals and its dipole in small fields, in PySCF (2 atoms): 1,306 s on 4 vCPUs (AMD EPYC).", "ωB97X-D3(BJ) single points of a neutral and its cation, with the neutral's Hartree–Fock orbitals and G0W0 levels, in PySCF (2 atoms): 45 s on 4 vCPUs (AMD EPYC)."]}